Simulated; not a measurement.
{"step": "Al(iPr-amd)(C2H5)2* → Al(iPr-amd)(C2H5)* + C2H5*", "abbreviations": {"iPr-amd": "N,N'-diisopropylacetamidinate, C8H17N2"}, "face": "CoAl(110)", "about": "Part of a network of reactions for the thermal atomic layer deposition of CoAl on itself. The slab was cut from the crystal at rev-vdW-DF2's lattice (a = 2.839 Å), and is 6.2 Å thick, with its lowest 50% of atoms held and Al and Co outermost. It's the face that NiAl and RhAl have lowest in rev-vdW-DF2, and its surface energy is 5% above that of CoAl's own lowest, (210), at the middle of the film's range of chemical potentials. In rev-vdW-DF2's tests of this slab with Cl, CO and an adatom, a finer k-mesh than the energies' moved an energy of adsorption by up to 0.02 eV (0.8%), a wider cell (where the site was the same) by 0.006 eV (0.3%), and more held layers by 0.04 eV (1.9%), where the percentages are of those energies' mean size. The clean slab has no moment in rev-vdW-DF2, but r²SCAN+rVV10 has a magnetic state that is 41 meV an atom lower, which isn't used.", "method": "Plane-wave PAW DFT in our DFT code. rev-vdW-DF2 made the structures and vibrations, from starts that learned potentials proposed, and r²SCAN+rVV10, optB88-vdW and RPBE are single points on those structures. optB88-vdW is close kin to rev-vdW-DF2, so their agreement shows little, and RPBE has no dispersion, so it binds large fragments too weakly. A star marks what is adsorbed. Each fragment is alone in its cell on a clean face, where a film that grows is crowded and rough. Energies are electronic, with no zero-point energy unless they say so. The slab is Al56Co56, with its lowest 56 atoms held, in a cell of 1.60 nm² by 25 Å, with a dipole correction. Its k-mesh is 2×2 shifted for structures and 2×2 shifted for energies, which are extrapolated from a Gaussian smearing of 0.2 eV. Each energy had a search for lower electronic states. rev-vdW-DF2's also tested for a magnet, and the other methods have spin only where it found one. Wavenumbers are with the slab held still, so by the reduced mass the stretch of a bond to one of its atoms is too low, by up to about half where that atom is much the lighter. Reactants and products are each at their lowest found, and apart, from runs that aren't among those timed here. Free molecules and solids were relaxed in rev-vdW-DF2 too, in cells and meshes of their own, and each method has one cutoff for them and the slab. Atoms count as bonded within 1.22 times the sum of their covalent radii plus 0.1 Å, and hollows of different stacking aren't told apart.", "search": "The learned potential PET-MAD began 18 scans and 40 guesses with the bonds half made, and refined the lowest, which it also tried at 24 other places. Another learned potential climbed from 32 copies of the lowest tops. DFT tried 3 of the lowest paths, and a lower one may exist. Moves between sites and conformers are taken to be faster than the step. One calculator jumped between all these structures, which is the likely cause of any warning on its trajectory's energy.", "known_errors": ["Against 15 barriers of small molecules on Ru, Rh, Ir and NiAl, derived from measurements (three are those of functionals that match molecular beams, one of them RPBE), the mean absolute error was 0.41 eV (46% of the mean size) in rev-vdW-DF2, 0.50 (55%) in r²SCAN+rVV10, 0.35 (39%) in optB88-vdW and 0.16 (18%) in RPBE. On average rev-vdW-DF2 put the 7 from the gas 0.56 eV (77%) too low, the 5 splittings on the surface 0.29 eV (31%) too low and the 3 recombinations 0.28 eV (22%) too high. In rev-vdW-DF2, 29 differences between them of over 0.2 eV (0.87 on average) were 58% off, and 86% had the right sign. So rev-vdW-DF2 missed our pass mark (0.2 eV and 25%, with differences under 50% off and 85% right in sign). RPBE met it. Trends between faces are barely tested. No measured case had a halogen, a precursor or a large ligand, or was on Mo or a silicide.", "In all 26 whole reactions that were checked against tabulated enthalpies (of metal halides, carbonyls and RuO₄), all four methods put the way from the gaseous precursor to the film too far uphill, by a mean 1.6 to 1.9 eV a molecule (47% to 57% of the mean size). Their spread doesn't show this error, and how it's shared among the steps is unknown.", "A random 162 steps were searched again on PET-MAD alone, about three times as hard and from another seed. In rev-vdW-DF2 its top was over 0.1 eV lower (about 14% of a typical barrier) in 24, and that much higher in 11. Only 10 of the lower ones were converged saddles that lead to the products, and those were at most 0.5 eV lower.", "As a test of the program alone, VASP made r²SCAN+rVV10 single points on the same structures for 1099 steps of smaller fragments without spin. Its barriers differed from our DFT code's by a mean 0.004 eV (0.6% of their mean size), and by at most 0.03."], "outcome": "The top is a saddle that was converged on DFT's forces, with a negative curvature along its mode. DFT relaxations from its two sides gave the structures before and after it. Those could stop at 0.05 eV/Å, so either may be a shelf and no true minimum.", "top_above_the_reactants_eV": {"r²SCAN+rVV10": 0.1, "optB88-vdW": 0.31, "RPBE": 0.35}, "top_above_the_free_molecule_eV": {"r²SCAN+rVV10": -1.56, "optB88-vdW": -1.15, "RPBE": 1.71, "signs": "differ, but only by RPBE's"}, "reaction_energy_eV": {"rev-vdW-DF2": -0.84, "r²SCAN+rVV10": -0.93, "optB88-vdW": -0.75, "RPBE": -1.25, "range": "0.50 eV, 53% of their mean size (0.18 eV without RPBE)", "signs": "agree"}, "rates": {"about": "By transition-state theory, at kT/h over the highest in free energy of the top and the two sides, with no tunnelling, diffusion or count of equivalent paths. Where two fragments meet, a constant is per site, and is to be multiplied by both coverages. The adsorbate's atoms vibrate harmonically on a rigid slab, with imaginary modes and those under 50 cm⁻¹ raised to that, which understates the entropy of what is loosely bound.", "°C": [200, 300, 400], "forward": {"rev-vdW-DF2_zero_point_change_to_the_top_eV": 0.05, "rev-vdW-DF2_prefactor_over_the_top_at_300_°C_per_s": "3.2e+11", "log10_rate_constant_per_s": {"rev-vdW-DF2": [8.7, 9.2, 9.5], "r²SCAN+rVV10": [9.9, 10.1, 10.3], "optB88-vdW": [7.7, 8.4, 8.8], "RPBE": [7.2, 7.9, 8.4], "range": [2.7, 2.2, 1.9], "range_without_RPBE": [2.2, 1.7, 1.5]}}, "backward": {"rev-vdW-DF2_zero_point_change_to_the_top_eV": 0.07, "rev-vdW-DF2_prefactor_over_the_top_at_300_°C_per_s": "8.2e+10", "log10_rate_constant_per_s": {"rev-vdW-DF2": [-1.1, 1.0, 2.4], "r²SCAN+rVV10": [-0.8, 2.6], "optB88-vdW": [-1.1, 0.9, 2.4], "RPBE": [-6.9, -3.8, -1.7], "range_without_RPBE": [0.3, 0.3, 0.2]}}, "from_the_gas": {"about": "Of an ideal gas that is trapped at every collision, and then either leaves or takes this step, on 15 sites a nm².", "collisions_per_site_and_s_at_10_Pa": [5400.0, 4900.0, 4500.0], "log10_chance_per_collision": {"rev-vdW-DF2": [0.0, -0.2, -1.3], "r²SCAN+rVV10": [0.0, 0.0, 0.0], "optB88-vdW": [0.0, -0.4, -1.6], "RPBE": [-28.6, -25.3, -23.0], "range": [28.6, 25.3, 23.0], "range_without_RPBE": [0.0, 0.4, 1.6]}}}, "in_rev-vdW-DF2": {"apart": {"Al(iPr-amd)(C2H5)2*": "Al to 2 Al and 1 Co; N to 1 Al; N to 1 Co", "Al(iPr-amd)(C2H5)*": "Al to 1 Al and 1 Co; N to 1 Al", "C2H5*": "C to 1 Al and 2 Co"}, "along_the_path": {"before": {"eV_against_the_top_on_the_structures_mesh": 0.0, "parting_Al1–C2_Å": 2.28, "bonded": "Al to 2 Al and 2 Co; C to 1 Co; N to 1 Al and 1 Co; H to 1 Co"}, "top": {"eV_against_the_top_on_the_structures_mesh": 0.0, "parting_Al1–C2_Å": 2.33, "bonded": "Al to 2 Al and 2 Co; C to 1 Co; N to 1 Al and 1 Co; H to 1 Co"}, "after": {"eV_against_the_top_on_the_structures_mesh": -0.28, "parting_Al1–C2_Å": 3.01, "bonded": "Al to 2 Al and 2 Co; C to 2 Co; H to 1 Co (×2); N to 1 Al and 1 Co"}}, "at_the_top": {"bonds_to_the_slab_Å": {"Al1–Co(s)": [2.42, 2.53], "Al1–Al(s)": [2.84, 3.08], "C2–Co(s)": [2.16], "N32–Al(s)": [2.06], "N32–Co(s)": [2.23], "H34–Co(s)": [1.77]}, "own_bonds_Å": {"Al1–C2": 2.33, "C2–C5": 1.55, "Al1–C9": 2.02, "C9–C12": 1.53, "C16–C20": 1.51, "Al1–N21": 2.02, "C20–N21": 1.31, "N21–C22": 1.49, "C22–C24": 1.53, "C22–C28": 1.53, "C20–N32": 1.41, "N32–C33": 1.52, "C33–C35": 1.52, "C33–C39": 1.53}, "bader_charge_e": -0.12, "bader_charges_e": {"Al1": 1.96, "C2": -0.41, "C5": -0.0, "C9": -0.62, "C12": 0.02, "C16": 0.0, "C20": 0.94, "N21": -1.32, "C22": 0.32, "C24": 0.01, "C28": 0.03, "N32": -1.24, "C33": 0.3, "C35": 0.02, "C39": 0.01}, "work_function_eV": {"clean": 5.01, "with_it": 3.7}, "d_band_centre_of_the_bonded_atoms_when_clean_eV": -0.72, "largest_move_of_a_slab_atom_Å": 0.31, "wavenumbers_cm-1": "5 53 61 71 80 94 103 115 120 131 144 155 173 188 189 201 206 213 220 227 237 243 254 261 278 297 303 314 322 361 365 381 385 400 447 475 506 512 525 541 586 613 663 741 822 845 869 896 900 903 913 916 930 934 947 951 973 994 1000 1014 1062 1079 1115 1120 1132 1149 1163 1165 1168 1175 1216 1223 1305 1317 1337 1343 1350 1355 1358 1362 1365 1372 1391 1396 1406 1416 1420 1425 1426 1430 1432 1432 1440 1442 1443 1445 1451 1462 1514 2537 2757 2842 2896 2908 2924 2929 2933 2935 2937 2949 2954 2957 2972 2980 2987 2991 2994 2997 2998 3001 3012 3014 3020 3023 3030 3070", "structure_Å": "Al1 0.00 0.00 2.07; C2 1.82 1.45 2.06; H3 2.16 2.49 1.89; H4 1.04 1.66 2.82; C5 2.99 0.75 2.78; H6 3.96 1.12 2.40; H7 2.98 0.96 3.87; H8 3.00 -0.35 2.67; C9 0.62 -1.17 3.59; H10 1.29 -0.54 4.20; H11 -0.27 -1.31 4.22; C12 1.29 -2.52 3.35; H13 2.24 -2.43 2.79; H14 0.67 -3.20 2.75; H15 1.52 -3.04 4.30; C16 -3.87 1.33 3.23; H17 -4.02 1.19 4.32; H18 -3.77 2.41 3.03; H19 -4.76 0.99 2.70; C20 -2.63 0.64 2.72; N21 -1.43 1.08 3.00; C22 -1.28 2.17 4.01; H23 -2.25 2.29 4.51; C24 -0.93 3.51 3.37; H25 0.08 3.51 2.92; H26 -1.64 3.78 2.57; H27 -0.95 4.30 4.13; C28 -0.29 1.77 5.11; H29 -0.33 2.53 5.90; H30 0.75 1.71 4.75; H31 -0.56 0.80 5.55; N32 -2.77 -0.42 1.80; C33 -3.41 -1.65 2.41; H34 -3.66 -2.33 1.53; C35 -2.45 -2.47 3.26; H36 -2.90 -3.45 3.49; H37 -2.25 -1.96 4.22; H38 -1.50 -2.64 2.74; C39 -4.74 -1.49 3.15; H40 -5.15 -2.50 3.31; H41 -5.49 -0.93 2.58; H42 -4.61 -1.03 4.14; Al(s) 0.99 -1.59 -0.06; Al(s) -1.33 1.76 -0.08; Co(s) 1.07 0.93 0.10; Co(s) -1.38 -0.78 0.09; Al(s) -3.70 0.13 0.05; Co(s) -3.66 -2.44 -0.23"}}, "notes": ["Whatever has over nine atoms other than H is in a wider cell than the rest. Each energy is taken against its own cell's clean slab.", "In RPBE the reactant lies above the free molecule at this structure, so that method's rates here mean little.", "No barrier was sought between the gas and its adsorbed state."], "doubts": ["Some of these results are doubtful; see the notes after them."], "notes_on_the_results": {"doubts": ["On a rigid slab the saddle has no imaginary mode, so its lowest one is left out of the rates."]}, "run_times": ["a search for a fragment's poses with the learned potential PET-MAD (154 atoms): 1,429 s on 16 vCPUs (AMD EPYC).", "a search for a step's saddles with the learned potential PET-MAD (154 atoms): 2,241 s on 16 vCPUs (Intel Xeon).", "rev-vdW-DF2 search for a saddle and its ends in our DFT code, with the learned potential PET-MAD choosing the steps, 2 runs (154 atoms): 1,565 to 3,353 s each on 16 vCPUs (Intel Xeon).", "rev-vdW-DF2 relaxation of a slab in our DFT code (112 atoms): 90 s on 16 vCPUs (AMD EPYC).", "rev-vdW-DF2 single point on a slab in our DFT code, with a search for lower electronic states, 3 runs (112 to 154 atoms): 39 to 1,613 s each on 16 vCPUs (AMD EPYC, Intel Xeon).", "r²SCAN+rVV10 single point on a slab in our DFT code, with a search for lower electronic states, 2 runs (112 to 154 atoms): 229 to 323 s each on 16 vCPUs (AMD EPYC, Intel Xeon).", "optB88-vdW single point on a slab in our DFT code, with a search for lower electronic states, 2 runs (112 to 154 atoms): 59 to 147 s each on 16 vCPUs (AMD EPYC, Intel Xeon).", "RPBE single point on a slab in our DFT code, with a search for lower electronic states, 2 runs (112 to 154 atoms): 37 to 54 s each on 16 vCPUs (AMD EPYC).", "searches for saddles and their ends with a learned potential, and not DFT (154 atoms): 52 s on one shared H100.", "rev-vdW-DF2 force constants of an adsorbate by finite differences in our DFT code, 7 runs (154 atoms): 746 to 1,454 s each on 16 vCPUs (AMD EPYC, Intel Xeon)."]}